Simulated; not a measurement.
{"formula": "BiGaO3", "space_group": "R3c", "property": "Pockels effect", "method": {"name": "r²SCAN perturbation theory for χ⁽²⁾, the Raman tensors, the Born charges and the vibrations at Γ, in a clamped cell at 0 K and at low optical frequency", "program": "The DFT code, with our own scripts for combining those by Veithen, Gonze and Ghosez's formula", "known_error": "In our tests on ten bulk crystals with gaps over 1.5 eV in r²SCAN, a main entry was typically 16% from the measured one and 0.6 to 1.3 times it, but three or four times off against films of AlN and GaN, and other entries were rougher."}, "notes": ["r is in Voigt's notation, with x along a and z along c. Symmetry gives the entries that aren't listed, and all change sign in the inverted crystal.", "Each largest value is over all polarisations of the light and directions of the field. The field's sense, which isn't given, is the one that makes r positive, and its parts' signs follow that.", "A field E changes the refractive index n by −n³rE/2.", "Where a cation has a lone pair, as Pb, Bi and Sn can, r²SCAN can greatly overstate the polar distortion, as it did in PbTiO₃ and Sn₂P₂S₆.", "The tests that give the known error had no compound of Bi.", "The values leave out spin–orbit coupling.", "The remaining notes are on the crystal's structure and ground state.", "With spin–orbit coupling a gap in r²SCAN is usually too narrow, so it needn't be nearer the real one than the gap without."], "caution": "The crystal's structure or ground state is in some doubt; see the notes after the results.", "structure": {"cell": {"a": 5.528, "c": 13.744}, "sites": [["Bi", "6a", 0, 0, 0], ["Ga", "6a", 0, 0, 0.2228], ["O", "18b", 0.1174, 0.3508, 0.2878]], "relaxed_in": "r²SCAN", "starting_structure": "a calculated one from the Materials Project"}, "values": {"largest_r_pm_per_V": 14.6, "largest_n3r_pm_per_V": 188, "largest_n3r_over_the_permittivity_along_the_field_pm_per_V": 5.75, "of_the_largest_r": {"light_polarised": "at θ = 50° from z and φ = −30° from x", "field": "at θ = 51° from z and φ = −30° from x", "electrons_part_pm_per_V": 1.46, "ions_part_pm_per_V": 13.2, "clamped_permittivity_along_the_field": 37.0, "vibrations_that_give_most": [{"frequency_cm-1": 137, "part_pm_per_V": 4.06, "kinetic_energy": "39% on Bi, 31% on O and 30% on Ga"}, {"frequency_cm-1": 152, "part_pm_per_V": 2.88, "kinetic_energy": "42% on O, 33% on Ga and 25% on Bi"}, {"frequency_cm-1": 298, "part_pm_per_V": 2.41, "kinetic_energy": "83% on O and 13% on Ga"}]}, "of_the_largest_n3r_over_the_permittivity": {"light_polarised": "at θ = 53° from z and φ = −30° from x", "field": "at θ = 26° from z and φ = −30° from x", "refractive_index": 2.345, "r_pm_per_V": 13.2, "electrons_part_pm_per_V": 1.26, "ions_part_pm_per_V": 12.0, "clamped_permittivity_along_the_field": 29.6, "vibrations_that_give_most": [{"frequency_cm-1": 152, "part_pm_per_V": 4.14, "kinetic_energy": "42% on O, 33% on Ga and 25% on Bi"}, {"frequency_cm-1": 298, "part_pm_per_V": 3.46, "kinetic_energy": "83% on O and 13% on Ga"}]}, "r_pm_per_V": {"r51": 9.62, "r33": 9.23, "r13": 9.05, "r22": 3.39}, "electrons_parts_pm_per_V": {"r51": 1.01, "r33": 0.46, "r13": 0.96, "r22": 0.45}, "ions_parts_pm_per_V": {"r51": 8.61, "r33": 8.77, "r13": 8.09, "r22": 2.94}, "refractive_indices_for_light_polarised": {"across c": 2.37, "along c": 2.304}}, "ground_state": {"method": "r²SCAN", "program": "dft", "energy_above_hull_meV_per_atom": 51, "magnetic_order": "none"}, "notes_on_the_results": {"notes": ["The electrons' response keeps r²SCAN's own gap, which is about 4.0 eV on its k-mesh, though a mesh can miss the band edges. The cell is clamped, as above its acoustic resonances, so the part that a piezoelectric strain adds is left out.", "The product n³r is largest for about the same light and field as r.", "The remaining notes are on the crystal's structure and ground state.", "Another structure of this formula, a measured one (COD 4002370) in space group Pcca, lies 35 meV per atom below the crystal.", "Without spin–orbit coupling, a wide gap in r²SCAN of an oxide of Bi is typically within about 10% of the measured edge of absorption."]}, "run_times": {"this_property": ["r²SCAN DFPT Raman tensors and χ⁽²⁾ with their ground state (10 atoms, 3×3×3 k-mesh, 4×4×4 k-mesh for the density and further k-points of its own for the field's response): 39 s on 16 vCPUs (AMD EPYC).", "r²SCAN DFPT Γ-point phonons, permittivity and Born charges with their ground state (10 atoms, 4×4×4 k-mesh, further k-points of its own for the field's response): 15 s on 16 vCPUs (AMD EPYC).", "Together these used 14 vCPU-minutes."]}}